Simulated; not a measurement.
{"formula": "C11H7Br2N5O6", "space_group": "P-1", "property": "spin–orbit splittings at the band edges", "method": {"name": "r²SCAN with spin–orbit coupling", "program": "dft", "known_error": "In our tests on 11 semiconductors with no atom heavier than tellurium, r²SCAN's split-off energies were typically 5% under the measured ones (in Carrier and Wei, arXiv:cond-mat/0403409), while its gaps are usually too narrow, and its spin splittings have had only one test against measurement (Sakano et al., arXiv:1205.3005)."}, "notes": ["The bands, and so the gap, were made self-consistent with spin–orbit coupling, with no atom moved.", "The crystal has an inversion, which with time reversal keeps every level twofold, so no band's spins are split.", "Coordinates of k are in the reciprocal axes of the conventional cell."], "caution": "The crystal's structure or ground state is in some doubt; see the notes after the results.", "values": {"r²SCAN_gap_without_the_coupling_eV": 1.49, "r²SCAN_gap_with_the_coupling_eV": 1.48, "valence_top_at": "zone-boundary point k = (0.5, 0, 0)", "conduction_bottom_at": "near k = (−0.01, 0.08, 0.52)", "valence_spin_splitting_meV": 0, "valence_spin_splitting_coefficient_α_eV_Å": 0, "conduction_spin_splitting_meV": 0, "conduction_spin_splitting_coefficient_α_eV_Å": 0}, "structure": {"cell": {"a": 7.221, "b": 10.098, "c": 10.752, "alpha": 66.82, "beta": 84.31, "gamma": 91.72}, "sites": [["C", "2i", 0.0074, 0.0231, 0.1478], ["C", "2i", 0.0371, 0.8295, 0.9436], ["C", "2i", 0.0837, 0.7478, 0.6561], ["C", "2i", 0.0814, 0.7422, 0.318], ["C", "2i", 0.089, 0.2026, 0.6672], ["C", "2i", 0.13, 0.065, 0.7509], ["C", "2i", 0.1404, 0.6046, 0.7137], ["C", "2i", 0.1449, 0.4578, 0.1494], ["C", "2i", 0.1826, 0.9739, 0.1321], ["C", "2i", 0.1959, 0.3185, 0.214], ["C", "2i", 0.2142, 0.834, 0.2164], ["H", "2i", 0.0656, 0.3435, 0.9024], ["H", "2i", 0.1105, 0.6341, 0.3833], ["H", "2i", 0.2342, 0.5419, 0.0678], ["H", "2i", 0.2655, 0.0264, 0.7382], ["H", "2i", 0.2905, 0.0419, 0.0542], ["H", "2i", 0.3481, 0.4679, 0.729], ["H", "2i", 0.3993, 0.6389, 0.6055], ["O", "2i", 0.0999, 0.2405, 0.9601], ["O", "2i", 0.1841, 0.4054, 0.4722], ["O", "2i", 0.1874, 0.7819, 0.9288], ["O", "2i", 0.3878, 0.2512, 0.5551], ["O", "2i", 0.4113, 0.6517, 0.2448], ["O", "2i", 0.4733, 0.1265, 0.8624], ["N", "2i", 0.0215, 0.506, 0.8137], ["N", "2i", 0.0793, 0.2171, 0.3093], ["N", "2i", 0.2302, 0.2934, 0.5571], ["N", "2i", 0.3012, 0.5637, 0.6713], ["N", "2i", 0.3977, 0.7826, 0.1979], ["Br", "2i", 0.2512, 0.8982, 0.5254], ["Br", "2i", 0.4331, 0.266, 0.1653]], "relaxed_in": "r²SCAN+rVV10", "starting_structure": "a measured one from the Crystallography Open Database"}, "ground_state": {"method": "r²SCAN+rVV10", "program": "dft", "energy_above_hull_meV_per_atom": 434, "magnetic_order": "none"}, "notes_on_the_results": {"notes": ["Without the coupling, neither edge is a threefold level that lies clear of the other bands, so no split-off energy is given.", "The remaining notes are on the crystal's structure and ground state.", "In our tests on crystals of molecules, so narrow a gap in r²SCAN+rVV10 was typically 25 to 40% narrower than HSE06's, which may itself be too narrow."]}, "run_times": {"this_property": ["r²SCAN single point, 2 runs (62 atoms): 14 s (18 k-points) and 46 s (60 k-points) on 16 vCPUs (Intel Xeon).", "r²SCAN single point with band energies, 2 runs (62 atoms, 18 k-points): 30 s (bands at 48 k-points) and 52 s (bands at 66 k-points) on 16 vCPUs (Intel Xeon).", "r²SCAN+SOC single point with band energies (62 atoms, 18 k-points, with a search for the band edges over many further k-points): 58 s on 16 vCPUs (Intel Xeon).", "Together these used 53 vCPU-minutes."]}}